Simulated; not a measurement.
{"formula": "Sr2Fe3O3Se2", "space_group": "Pbam", "property": "surface energy and band edges", "of": {"face": "(1 1 0)", "termination": "half a plane of Fe, with Se at 0.41 Å beneath it as cut"}, "method": {"name": "r²SCAN on a slab, with HSE06 for the band edges that are marked so", "program": "dft", "known_error": "Magnets with a gap are untested, and on ten faces of other crystals ionisation energies were on average 0.8 eV too low in r²SCAN and 0.4 eV off in HSE06, and up to 1.7 and 1.1 too low."}, "notes": ["The slab was started in the crystal's magnetic order, and no other was tried at the face.", "The band edges are the crystal's own, and leave out the face's states in the gap.", "The moments are sizes, for each element's outermost atoms, however deep those lie. Each is within a sphere whose radius is about 0.4 of its atom's shortest bond, so a change in that bond at the face changes the value by that alone.", "The cut leaves half of one plane on each side, and a face that ends in a whole plane can have very different values.", "The cut breaks 15.7 Fe–Se (2.68 to 2.89 Å), 7.9 Sr–Se (3.12 to 3.13 Å), 3.9 Fe–O (2.01 Å), 3.9 Sr–O (2.96 Å) and 2.0 Fe–Fe (2.94 Å) bonds per nm², for the two new faces together.", "The slab's atoms weren't shaken in DFT, so any distortion that orders the orbitals at the face may have been missed. In our tests with a U on six faces whose ions have a choice of orbitals, shaking lowered two surface energies, by 12 and 23%.", "The slab is bare and stoichiometric. A learned potential (PET-OMat) chose its cut and starting positions, from which r²SCAN relaxed it, with its middle held. A reconstruction may have been missed.", "The remaining notes are on the crystal's structure and ground state.", "r²SCAN can choose the wrong magnetic order, or give one to a crystal that really has none.", "r²SCAN puts the magnetic metals Cr, Fe and Co too low in energy beside many of their compounds, so this crystal's energy above the hull may be too high."], "caution": "The crystal's structure or ground state is in some doubt; see the notes after the results.", "structure": {"cell": {"a": 7.81, "b": 10.266, "c": 3.947}, "sites": [["Sr", "4g", 0.0914, 0.3493, 0], ["Fe", "2a", 0, 0, 0], ["Fe", "4h", 0.2435, 0.5868, 0.5], ["O", "2d", 0, 0.5, 0.5], ["O", "4g", 0.2329, 0.0824, 0], ["Se", "4h", 0.0988, 0.8348, 0.5]], "relaxed_in": "r²SCAN", "starting_structure": "a calculated one from the Open Quantum Materials Database", "slab": {"atoms": 120, "thickness_A": 18.6, "surface_cell": {"a": 7.89, "b": 12.9, "gamma": 90.0}}}, "values": {"surface_energy_J_per_m2": 0.86, "ionisation_energy_eV": 4.23, "electron_affinity_eV": 3.32, "ionisation_energy_hse06_eV": 5.28, "electron_affinity_hse06_eV": 2.06, "gap_at_face_eV": 0.79, "empty_surface_states_below_conduction_bottom_eV": 0.12, "tensile_surface_stress_averaged_over_directions_N_per_m": 0.1, "outer_atoms_move_out_from_slab_middle_A": {"Fe": {"least": -0.61, "greatest": -0.41}}, "moment_within_spheres_of_topmost_atoms_μB": {"Fe": 2.91}, "their_moment_within_spheres_in_the_crystal_μB": {"Fe": 3.19}}, "ground_state": {"method": "r²SCAN", "program": "dft", "energy_above_hull_meV_per_atom": 101, "magnetic_order": "antiferromagnetic"}, "notes_on_the_results": {"notes": ["Another cut of this face gives 0.85 J/m², as the mean of its two sides.", "The remaining notes are on the crystal's structure and ground state.", "In its magnetic order, a distortion shifts atoms by up to 0.04 Å, which is averaged out in the structure that is given.", "Without a U, the gap in r²SCAN of a compound with moments on an open d shell can be several times too narrow."]}, "run_times": {"this_property": ["The learned potential PET-OMat, first guess at the structure, which DFT may not use (40 atoms): 13 s on 4 vCPUs (AMD EPYC).", "The learned potential PET-OMat, screening and relaxations of candidate slabs, 4 runs: from 1.8 min (at most 96 atoms, 1 face) to 8.7 min (at most 169 atoms, 10 faces) on 16 vCPUs (AMD EPYC), summing to 15 min.", "r²SCAN relaxation in a fixed cell, 10 runs (spin-polarised, cell with vacuum): from 5.2 min (80 atoms, 6 k-points, 7 steps) to 15 min (120 atoms, 9 k-points, 8 steps) on 16 vCPUs (AMD EPYC), summing to 88 min.", "r²SCAN single point, 19 runs (spin-polarised): from 59 s (40 atoms, 4×4×4 k-mesh) to 13 min (120 atoms, 12 k-points, cell with vacuum) on 16 vCPUs (AMD EPYC), summing to 99 min.", "r²SCAN single point with band energies, 7 runs (spin-polarised): from 23 s (40 atoms, 12 k-points, bands at 1 k-point) to 28 min (120 atoms, 12 k-points, bands at 17 k-points, cell with vacuum) on 16 vCPUs (AMD EPYC), summing to 1.7 h.", "HSE06 single point with band energies (40 atoms, 12 k-points, bands at 2 k-points, spin-polarised): 2.2 min on 32 vCPUs (AMD EPYC).", "HSE06 single point, 5 runs (80 atoms, 6 k-points, spin-polarised, cell with vacuum): 9.2 to 16 min each on 32 vCPUs, summing to 64 min.", "Together these used 116 vCPU-hours.", "These runs were for 5 cuts of its faces together."]}}